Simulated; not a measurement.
{"formula": "C16H14Br2CuN2O4", "space_group": "C2/c", "property": "magnetic ground state among collinear orders", "method": {"name": "r²SCAN+rVV10", "program": "dft", "known_error": "On insulators without a U in our tests, it told rightly whether a magnet has a net moment or is an antiferromagnet in 124 of 135, missed measured ordered moments by 0.4 μB on average, and gave an order to 9 of 22 that really have none. Its competing phases and elements may have used any of our builds. Put on one zero, their energies agreed within 0.13 meV per atom in nine of ten, but about one magnetic run in fifty ended in another state."}, "notes": ["The moments are spins alone, and a site's is that within a sphere whose radius is about 0.4 of its atom's shortest bond.", "A label such as O2 counts that element's sites, in the structure's order.", "This is the lowest state found from 11 collinear starts.", "Without a U, the gap in r²SCAN+rVV10 of a compound with moments on an open d shell can be several times too narrow."], "caution": "Some of these results are doubtful; see the notes after them.", "structure": {"cell": {"a": 22.742, "b": 3.739, "c": 20.885, "beta": 115.86}, "sites": [["N", "8f", 0.0515, 0.0575, 0.4458], ["H", "8f", 0.0032, 0.1882, 0.6904], ["H", "8f", 0.0516, 0.2119, 0.2158], ["H", "8f", 0.057, 0.0833, 0.6514], ["H", "8f", 0.1377, 0.142, 0.4411], ["H", "8f", 0.1531, 0.4517, 0.6837], ["H", "8f", 0.2419, 0.0439, 0.5324], ["H", "8f", 0.2274, 0.0077, 0.7742], ["Cu", "4a", 0, 0, 0], ["C", "8f", 0.0246, 0.0284, 0.1723], ["C", "8f", 0.1144, 0.0358, 0.4728], ["C", "8f", 0.128, 0.2837, 0.0837], ["C", "8f", 0.1546, 0.1149, 0.0409], ["C", "8f", 0.1727, 0.4192, 0.1506], ["C", "8f", 0.2226, 0.0883, 0.0654], ["C", "8f", 0.2394, 0.3876, 0.1742], ["C", "8f", 0.264, 0.2191, 0.1313], ["O", "8f", 0.0259, 0.2366, 0.3805], ["O", "8f", 0.0656, 0.3197, 0.0638], ["Br", "8f", 0.1444, 0.3518, 0.8343]], "relaxed_in": "r²SCAN+rVV10", "starting_structure": "a measured one from the Crystallography Open Database"}, "values": {"magnetic_order": "ferromagnetic", "kind_of_order_is_decided_in_this_method": false, "net_moment_μB_per_formula_unit": 1.0, "magnetisation_T": 0.029, "site_moments_μB": {"N": 0.04, "Cu": 0.62, "O2": 0.07}}, "ground_state": {"method": "r²SCAN+rVV10", "program": "dft", "energy_above_hull_meV_per_atom": 392}, "notes_on_the_results": {"notes": ["The lowest orders that were compared lie within 1 meV per magnetic atom of each other, so in this method the crystal would order only below about 10 K, if at all, unless other pairs of spins couple more strongly.", "The crystal's relaxation moved far from the starting structure.", "Its volume ends 7% smaller and its cell's a ends 8% shorter than in the measured structure from which it began. The calculation leaves out thermal and zero-point expansion.", "The magnetic order is undecided, since the lowest states are too close to rank with confidence. One of them has opposed spins and no net moment, and the values are for another."]}}